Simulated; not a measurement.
{"formula": "C4H8N10O2", "space_group": "P-1", "property": "orbital make-up of the electronic states", "method": {"name": "r²SCAN+rVV10, with Löwdin's projections of the states", "program": "our DFT code", "known_error": "In our tests on 61 crystals, our DFT code and VASP agreed within 0.05 eV on a centre and 1 point on a share nine times in ten, but another choice of orbitals often changes a share by 10 to 60% of itself, and typically moves a centre by 0.1 eV, or by 0.3 for an early metal's d and 0.7 for a metal's p."}, "notes": ["Our DFT code projects the states on free atoms' orbitals, made orthogonal by Löwdin's method, and our own script averages over energy, so counts and shares are approximate.", "A shell's centre is the mean energy of the middle 80% of its filled states, over all its element's atoms, and its marks are the means around their 10% and 90% points. Its count includes its share of the bonds, so a formally empty shell has one too.", "Energies are from the valence-band top, and states are counted down to −12 eV. A shell may have gaps between its marks, so its centre is a mean and needn't be a level. Weight in a distant band can pull a mark far out, and the centre too.", "The shares of the highest filled and the lowest empty state are means over any states that are degenerate with them. Those within 0.3 eV can differ, since a flatter band nearby can outweigh that state.", "The rest of the states lies in shells that aren't named, such as most elements' outer s, or in no orbital, as between the atoms.", "The remaining notes are on the crystal's structure and ground state.", "In a crystal of molecules, the gap in r²SCAN+rVV10 was typically 35 to 45% narrower than by G₀W₀ in our tests."], "caution": "Some of these results are doubtful; see the notes after them.", "structure": {"cell": {"a": 7.413, "b": 8.191, "c": 8.296, "alpha": 63.01, "beta": 72.63, "gamma": 82.6}, "sites": [["C", "2i", 0.022, 0.1757, 0.1916], ["C", "2i", 0.1247, 0.7576, 0.5636], ["C", "2i", 0.3343, 0.7688, 0.019], ["C", "2i", 0.4624, 0.696, 0.7784], ["H", "2i", 0.1094, 0.1918, 0.0548], ["H", "2i", 0.1613, 0.173, 0.7169], ["H", "2i", 0.1558, 0.3965, 0.6448], ["H", "2i", 0.2506, 0.7606, 0.1539], ["H", "2i", 0.2996, 1.0025, 0.4346], ["H", "2i", 0.4351, 0.3823, 0.7227], ["H", "2i", 0.4392, 0.1524, 0.786], ["H", "2i", 0.4593, 0.3071, 0.5582], ["O", "2i", 0.1745, 0.6793, 0.462], ["O", "2i", 0.4961, 0.6071, 0.6839], ["N", "2i", 0.0169, 0.2991, 0.2635], ["N", "2i", 0.1022, 0.9528, 0.6939], ["N", "2i", 0.118, 0.4552, 0.1915], ["N", "2i", 0.1894, 0.9142, 0.5447], ["N", "2i", 0.193, 0.2758, 0.7423], ["N", "2i", 0.2308, 0.4826, 0.0352], ["N", "2i", 0.3332, 0.6377, 0.9587], ["N", "2i", 0.3969, 0.2802, 0.6982], ["N", "2i", 0.4536, 0.8973, 0.8895], ["N", "2i", 0.466, 0.1449, 0.2606]], "relaxed_in": "r²SCAN+rVV10", "starting_structure": "a measured one from the Crystallography Open Database"}, "values": {"filled_shells": {"C 2p": {"electrons_per_atom": 2.2, "centre_eV": -6.22, "lower_mark_eV": -10.7, "upper_mark_eV": -1.2}, "H 1s": {"electrons_per_atom": 0.5, "centre_eV": -7.45, "lower_mark_eV": -10.1, "upper_mark_eV": -4.6}, "O 2p": {"electrons_per_atom": 4.7, "centre_eV": -3.48, "lower_mark_eV": -7.1, "upper_mark_eV": -0.7}, "N 2p": {"electrons_per_atom": 3.4, "centre_eV": -5.44, "lower_mark_eV": -10.3, "upper_mark_eV": -1.1}}, "shares_within_0.3_eV_of_the_valence_band_top_percent": {"N 2p": 49, "O 2p": 29, "C 2p": 21, "the rest": 2}, "shares_within_0.3_eV_of_the_conduction_band_bottom_percent": {"N 2p": 77, "C 2p": 16, "O 2p": 4, "the rest": 3}, "shares_of_the_highest_filled_state_percent": {"N 2p": 48, "O 2p": 30, "C 2p": 21, "the rest": 1}, "shares_of_the_lowest_empty_state_percent": {"N 2p": 74, "C 2p": 17, "O 2p": 4, "H 1s": 1, "the rest": 4}}, "ground_state": {"method": "r²SCAN+rVV10", "program": "our DFT code", "energy_above_hull_meV_per_atom": 317, "magnetic_order": "none"}, "notes_on_the_results": {"notes": ["What a shell has below the lowest energy that is counted, as in the 2s bands of N, O and F, is left out, so its count can be short. That limit may run through a band here, so the marks and centres of C 2p, H 1s and N 2p may depend on it.", "The remaining notes are on the crystal's structure and ground state.", "Its volume ends 5% smaller than in the measured structure from which it began. The calculation leaves out thermal and zero-point expansion."]}, "run_times": {"this_property": ["Our DFT code, r²SCAN+rVV10 single point with density of states (48 atoms, 4×4×4 k-mesh, 8×8×8 k-mesh for the density of states): 1.9 min on 16 vCPUs (AMD EPYC)."]}}